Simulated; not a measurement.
{"formula": "SrYAl3O7", "space_group": "Cmm2", "property": "band gap under pressure", "method": {"name": "r²SCAN, from cells of slightly less and more volume with the shape and atoms relaxed, at 0 K", "program": "dft", "known_error": "In our tests of r²SCAN on nine mostly stiff crystals without moments, the gap's dE/d ln V was on average 1.0 eV from the measured one and its dE/dP 7 meV per GPa, though a soft crystal's error per GPa can be many times that."}, "notes": ["The remaining notes are on the crystal's structure and ground state.", "The gap in r²SCAN is typically 20 to 30% too narrow, by our tests."], "values": {"gap_slope_with_pressure_meV_per_GPa": 31.6, "gap_slope_with_log_volume_eV": -3.73, "least_direct_gap_slope_with_log_volume_eV": -3.67, "hydrostatic_bulk_modulus_GPa": 118}, "structure": {"cell": {"a": 10.906, "b": 11.109, "c": 5.118}, "sites": [["Sr", "4e", 0, 0.1611, 0], ["Y", "4d", 0.3405, 0, 0.0268], ["Al", "4c", 0.25, 0.25, 0.4998], ["Al", "4d", 0.1498, 0, 0.47], ["Al", "4e", 0, 0.3601, 0.5496], ["O", "2a", 0, 0, 0.3583], ["O", "2b", 0, 0.5, 0.7127], ["O", "4d", 0.1628, 0, 0.8054], ["O", "4e", 0, 0.3746, 0.2106], ["O", "8f", 0.1257, 0.2897, 0.6952], ["O", "8f", 0.2203, 0.122, 0.3034]], "relaxed_in": "r²SCAN", "starting_structure": "a calculated one from the Materials Project"}, "ground_state": {"method": "r²SCAN", "program": "dft", "energy_above_hull_meV_per_atom": 18, "band_gap_eV": 4.96, "magnetic_order": "none"}, "notes_on_the_results": {"notes": ["With 2% less and more volume (steps of 0.02 in ln V), and the shape and atoms relaxed, the pressure changes by +2.46 and −2.26 GPa, which is a bulk modulus of 118 GPa. Each 1% of volume changes a by 0.25%, b by 0.38% and c by 0.37%.", "The r²SCAN gap changes by +72 meV when squeezed and by −77 meV when stretched, so dE/d ln V is −3.73 eV and dE/dP is 31.6 meV per GPa.", "The least direct gap changes by +71 meV when squeezed and by −76 meV when stretched, so its dE/d ln V is −3.67 eV and its dE/dP is 31.1 meV per GPa."]}, "run_times": {"this_property": ["r²SCAN relaxation in a fixed cell, 6 runs (24 atoms, 128 k-points): from 14 s (3 steps) to 41 s (5 steps) on 16 vCPUs (AMD EPYC), summing to 2.7 min.", "r²SCAN single point with band energies, 2 runs (24 atoms, 32 k-points, bands at 20 k-points): 23 to 26 s each on 4 vCPUs (AMD EPYC).", "r²SCAN single point with band energies (24 atoms, 32 k-points, bands at 40 k-points): 12 s on 16 vCPUs (AMD EPYC).", "Together these used 49 vCPU-minutes."]}}